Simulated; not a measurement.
{"formula": "Ag2BeGeS4", "space_group": "I-4", "property": "point defect", "of": {"defect": "N on S's site"}, "method": {"name": "DD-RSH-CAM supercell at one k-point, with the atoms held where r²SCAN left them after a search in PBEsol, and corrected for its size", "program": "VASP 6.6.1, with our DFT code for the band gap and the permittivities, and pydefect 0.10.1 for the correction", "known_error": "Four deep acceptors' levels were 0.4 to 1.2 eV deeper than measured."}, "notes": ["Charges from +1 to −1 were calculated, in a supercell of 48 atoms whose images lie 10.2 Å apart. There, at one mean-value k-point, away from Γ, VASP relaxed six defect structures with PBEsol, and then, with r²SCAN, the best at each charge that the defect held. A relaxation stops, often at its first step in the second functional, once it is predicted to gain under 4 meV more in the first or 8 meV in the second, and that gain is counted. One that runs out of steps may have up to 50 meV left. The size correction (after Kumagai and Oba) uses a static permittivity of 8.9 to 9.1 by axis.", "Only the nearest neighbours are listed, so longer bonds may be left out.", "The remaining notes are on the crystal's structure and ground state.", "r²SCAN puts Cu's and Ag's filled d levels too high, so such a compound's gap is typically 0.6 to 1.1 eV too narrow, and can close."], "caution": "Some of these results are doubtful; see the notes after them.", "structure": {"cell": {"a": 5.67, "c": 9.837}, "sites": [["Ag", "2a", 0, 0, 0], ["Ag", "2c", 0, 0.5, 0.25], ["Be", "2b", 0, 0, 0.5], ["Ge", "2d", 0, 0.5, 0.75], ["S", "8g", 0.194, 0.2426, 0.6193]], "relaxed_in": "r²SCAN", "starting_structure": "a calculated one, made by putting other elements into a structure from the Materials Project or the Crystallography Open Database and relaxing it with the learned potential PET-OMat"}, "values": {"host_band_gap_eV": 3.14, "stable_charges": [0, -1], "transition_levels": [{"charges": "0/-1", "above_valence_band_eV": 0.81, "below_conduction_band_eV": 2.34}]}, "ground_state": {"method": "r²SCAN", "program": "our DFT code", "energy_above_hull_meV_per_atom": 0, "magnetic_order": "none"}, "notes_on_the_results": {"notes": ["VASP then ran DD-RSH-CAM on three of the defect's structures and on the perfect cell, with the atoms held. Those are the states that were stable in r²SCAN or might become so, and the hybrid hasn't tested any other charge. The valence-band top is the perfect cell's highest level, moved by r²SCAN's step from its k-point to the true top, and the gap of 3.1 eV is DD-RSH-CAM's by our DFT code. DD-RSH-CAM's share of exact exchange falls from 100% at short range to 16% at long range, which is the inverse of the crystal's electronic permittivity, and is half way between at 0.4 Å.", "As the Fermi level rises through the gap, the defect's charge goes from 0 to −1. (0/−1) lies 0.81 eV above the valence-band top and 2.34 eV below the conduction-band bottom. No positive state was found to be stable in the gap (though the crossing (+1/0) lies only 0.28 eV inside the valence band).", "Counting from the valence-band top, the study from r²SCAN's energies, in HSE06's gap of 2.7 eV, has (0/−1) at 0.74 eV. That puts (0/−1) 1.91 eV below HSE06's conduction-band bottom.", "At a charge of −1, it has 1 Be at 1.62 Å, 1 Ge at 1.80 Å and 2 Ag at 2.27 to 2.30 Å, where S had 1 Be at 2.12 Å, 1 Ge at 2.23 Å and 2 Ag at 2.56 Å. At a charge of 0, with one unpaired electron and 54% of the atoms' spin on one N, it has 1 Be at 1.66 Å, 1 Ge at 1.84 Å and 2 Ag at 2.25 Å, where S had 1 Be at 2.12 Å, 1 Ge at 2.23 Å and 2 Ag at 2.56 Å.", "At a charge of 0, DD-RSH-CAM leaves a force of 1.2 eV/Å, net of any in the perfect cell, on an atom, so that state might gain up to some tenths of an eV by relaxing."]}, "run_times": {"this_property": ["Our DFT code, r²SCAN DFPT permittivity and Born charges with their ground state (8 atoms, 5×5×5 k-mesh, further k-points of its own for the field's response): 14 s on 16 vCPUs (AMD EPYC).", "Our DFT code, RPA@r²SCAN dielectric matrix at one q-point with its ground state (8 atoms, 4 k-points, 660 empty bands, 150 eV screening cutoff): 9 s on 16 vCPUs (AMD EPYC).", "Our DFT code, DD-RSH-CAM single point (8 atoms, 4×4×4 k-mesh): 21 s on 16 vCPUs (AMD EPYC).", "Our DFT code, DD-RSH-CAM's screened stand-in single point with band energies (8 atoms, 4×4×4 k-mesh, bands at 2 k-points): 37 s on 16 vCPUs (AMD EPYC).", "Our DFT code, r²SCAN single point (8 atoms, 4×4×4 k-mesh): 5 s on 4 vCPUs (AMD EPYC).", "Our DFT code, HSE06 single point with band energies (8 atoms, 4×4×4 k-mesh, bands at 2 k-points): 28 s on 16 vCPUs (AMD EPYC).", "Our DFT code, r²SCAN single point with band energies (8 atoms, 5×5×5 k-mesh, bands at 4 k-points): 7 s on 4 vCPUs (AMD EPYC).", "Our DFT code, r²SCAN DFPT Γ-point phonons, permittivity and Born charges with their ground state (8 atoms, 5×5×5 k-mesh, further k-points of its own for the field's response): 27 s on 16 vCPUs (AMD EPYC).", "pydefect, finite-size charge corrections, 13 runs: 2 to 3 s each on 4 vCPUs, summing to 27 s.", "Its runs, timed or not, include those on the perfect crystal, and the semilocal search for the defect's structures."]}}